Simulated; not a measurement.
{"formula": "CH3KO4S", "space_group": "P2_1/c", "property": "one free layer's structure and bands, and the energy to peel it off the crystal", "method": {"name": "r²SCAN+rVV10, with HSE06 for the gap that is marked so", "program": "dft", "known_error": "In our tests its exfoliation energies lay within the wide scatter of measurements for three crystals and 35% under the one measurement for a fourth, the gaps of 11 monolayers were on average a fifth narrower than tunnelling spectra give on a substrate (which itself narrows them), and the ionisation energies of three dichalcogenides were within 0.15 eV of the usual values on a substrate, so that with the narrow gaps their affinities came out 0.4 to 0.6 eV too large, while wide-gap BN's ionisation energy was 1.5 eV too small. Those tests were all without HSE06."}, "notes": ["X lies along the layer's a, and Y along its b.", "The layer's values leave out spin–orbit coupling.", "The shortest contact between the crystal's layers is H–H.", "The layer was relaxed with about 14 Å of vacuum between its images, keeping its symmetry, and wasn't tested for distortions or unstable vibrations. Its cell is converged to about 0.3% by its stress, with any steps made between relaxations in fixed cells.", "The space group and the ground state are the bulk crystal's, as are the sizes of the errors in the later notes, though their warnings about the method hold for the layer too.", "The remaining notes are on the crystal's structure and ground state.", "The gap in r²SCAN+rVV10 is typically 20 to 30% too narrow, by our tests."], "caution": "Some of these results are doubtful; see the notes after them.", "structure": {"free_layer": {"layer_group_in_its_standard_setting": "p2_1/b11", "cell": {"a": 6.853, "b": 7.268, "gamma": 90.0}, "columns": ["element", "x", "y", "height_Å"], "atoms": [["K", 0.09, 0.8408, -1.221], ["K", 0.41, 0.3408, -1.221], ["K", 0.59, 0.6592, 1.221], ["K", 0.91, 0.1592, 1.221], ["H", 0.588, 0.8396, -4.648], ["H", 0.912, 0.3396, -4.648], ["H", 0.6983, 0.1973, -4.603], ["H", 0.8017, 0.6973, -4.603], ["H", 0.5818, 0.6196, -3.843], ["H", 0.9182, 0.1196, -3.843], ["H", 0.0818, 0.8804, 3.843], ["H", 0.4182, 0.3804, 3.843], ["H", 0.1983, 0.3027, 4.603], ["H", 0.3017, 0.8027, 4.603], ["H", 0.088, 0.6604, 4.648], ["H", 0.412, 0.1604, 4.648], ["C", 0.6713, 0.7397, -4.066], ["C", 0.8287, 0.2397, -4.066], ["C", 0.1713, 0.7603, 4.066], ["C", 0.3287, 0.2603, 4.066], ["O", 0.7397, 0.8224, -2.853], ["O", 0.7603, 0.3224, -2.853], ["O", 0.0542, 0.5104, -2.468], ["O", 0.4458, 0.0104, -2.468], ["O", 0.0299, 0.211, -1.437], ["O", 0.4701, 0.711, -1.437], ["O", 0.691, 0.9547, -0.72], ["O", 0.809, 0.4547, -0.72], ["O", 0.191, 0.5453, 0.72], ["O", 0.309, 0.0453, 0.72], ["O", 0.5299, 0.289, 1.437], ["O", 0.9701, 0.789, 1.437], ["O", 0.5542, 0.9897, 2.468], ["O", 0.9457, 0.4896, 2.468], ["O", 0.2397, 0.6776, 2.853], ["O", 0.2603, 0.1776, 2.853], ["S", 0.5726, 0.88, -1.792], ["S", 0.9274, 0.38, -1.792], ["S", 0.0726, 0.62, 1.792], ["S", 0.4274, 0.12, 1.792]], "relaxed_in": "r²SCAN+rVV10"}, "bulk_crystal": {"cell": {"a": 9.024, "b": 6.864, "c": 7.281, "beta": 92.8}, "sites": [["K", "4e", 0.1349, 0.0899, 0.1657], ["H", "4e", 0.4233, 0.5466, 0.3843], ["H", "4e", 0.4738, 0.1131, 0.3108], ["H", "4e", 0.5009, 0.2148, 0.6306], ["C", "4e", 0.4504, 0.6644, 0.2911], ["O", "4e", 0.0795, 0.6939, 0.0519], ["O", "4e", 0.1579, 0.0315, 0.7966], ["O", "4e", 0.2722, 0.0518, 0.5049], ["O", "4e", 0.3165, 0.7379, 0.2001], ["S", "4e", 0.1982, 0.5744, 0.1325]], "relaxed_in": "r²SCAN+rVV10", "starting_structure": "a measured one from the Crystallography Open Database"}}, "values": {"exfoliation_energy_meV_per_Å2": 15.7, "exfoliation_energy_meV_per_atom": 20, "layer_band_gap_eV": 5.71, "layer_gap_is_direct": null, "layer_least_direct_gap_eV": 5.78, "layer_least_direct_gap_at": "Γ", "layer_band_gap_hse06_eV": 6.27, "layer_ionisation_energy_eV": 5.92, "layer_electron_affinity_eV": 0.21, "layer_magnetic_order": "none", "layer_thickness_between_outermost_nuclei_Å": 9.3, "layer_strain_when_freed_percent": -0.2, "layer_spacing_in_the_crystal_Å": 9.01, "shortest_contact_between_layers_Å": 2.22}, "ground_state": {"method": "r²SCAN+rVV10", "program": "dft", "energy_above_hull_meV_per_atom": 143, "magnetic_order": "none"}, "notes_on_the_results": {"notes": ["The layer's gap comes out indirect, with its valence top at X and its conduction bottom at Γ, but by under 0.1 eV, too little for the method to settle.", "In HSE06, by the DFT code, at the same positions and without spin–orbit coupling, the layer's gap is 6.27 eV, direct or nearly so. The crystal's gap in HSE06 is 7.69 eV.", "The lowest empty level lies so near the vacuum's that it may be a diffuse state, which spreads out from the layer's faces. Its depth, and so the gap and the affinity, can depend much on the functional."]}, "run_times": {"this_property": ["r²SCAN+rVV10 single point, 2 runs (40 atoms): 12 s (48 k-points) and 15 s (16 k-points, cell with vacuum) on 16 vCPUs (AMD EPYC).", "r²SCAN+rVV10 relaxation in a fixed cell, 3 runs (40 atoms, 16 k-points, cell with vacuum): from 25 s (8 steps) to 37 s (10 steps) on 16 vCPUs (AMD EPYC), summing to 97 s.", "r²SCAN+rVV10 relaxation in a fixed cell, 2 runs (40 atoms): 27 s (16 k-points, cell with vacuum, 6 steps) and 32 s (48 k-points, 11 steps) on 16 vCPUs (AMD EPYC).", "r²SCAN+rVV10 single point, 7 runs (40 atoms): from 10 s (48 k-points) to 16 s (16 k-points, cell with vacuum) on 16 vCPUs (AMD EPYC), summing to 84 s.", "r²SCAN+rVV10 single point with band energies, 2 runs (40 atoms, 16 k-points, cell with vacuum): 31 s (bands at 34 k-points) and 38 s (bands at 48 k-points) on 16 vCPUs (AMD EPYC).", "HSE06 single point with band energies (40 atoms, 9 k-points, bands at 1 k-point, cell with vacuum): 44 s on 32 vCPUs (AMD EPYC).", "HSE06 single point with band energies (40 atoms, 12 k-points, bands at 3 k-points): 19 s on 16 vCPUs (AMD EPYC).", "Together these used 2.0 vCPU-hours."]}}